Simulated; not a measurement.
{"formula": "Sr2CdZn4Sn3", "space_group": "P-4m2", "property": "Bader charges", "method": {"name": "r²SCAN, with Bader's analysis of the density", "program": "our DFT code", "known_error": "In our tests on over 100 crystals, our DFT code's and VASP's mean charges of an element differed by 0.01 e in the median, and by about 0.3 e at most, in perchlorates, where our DFT code's match a calculation with all the electrons."}, "notes": ["Sites are numbered by element in the order of the structure's list, and are given only where an element's atoms differ by 0.05 e or more.", "A Bader charge is not an oxidation state: in a salt it's usually smaller, and in an alloy it also counts how the atoms share the space.", "Our own script averages the atoms' charges, and gives any maximum of the density on a bond between two like atoms of a non-metal or metalloid to those atoms.", "Electrons between the atoms, as in an electride, count as an atom's unless the density has a maximum there.", "The values leave out spin–orbit coupling.", "The remaining notes are on the crystal's structure and ground state.", "r²SCAN puts grey tin, the reference for Sn, about 0.1 eV per atom too far below white tin, the metal (against the real difference in Mehl et al., arXiv:2010.07168). So a metal's formation energy can be about 0.1 eV too high for each Sn atom, as our fit to measured intermetallics also finds, with a wide scatter. That changes its energy above the hull only where elemental Sn is a competing phase."], "values": {"mean_charges_e": {"Sr": 1.39, "Cd": -0.22, "Zn": -0.15, "Sn": -0.65}, "charges_of_unlike_sites_e": {"Zn1": -0.02, "Zn2": -0.02, "Zn3": -0.28, "Sn1": -0.41, "Sn2": -0.77}, "mean_basin_volumes_Å3": {"Sr": 20.4, "Cd": 25.0, "Zn": 19.7, "Sn": 30.8}}, "structure": {"cell": {"a": 4.527, "c": 11.577}, "sites": [["Sr", "2g", 0, 0.5, 0.2555], ["Cd", "1a", 0, 0, 0], ["Zn", "1c", 0.5, 0.5, 0.5], ["Zn", "1d", 0, 0, 0.5], ["Zn", "2g", 0, 0.5, 0.8614], ["Sn", "1b", 0.5, 0.5, 0], ["Sn", "2g", 0, 0.5, 0.6335]], "relaxed_in": "r²SCAN", "starting_structure": "a calculated one from the Alexandria database"}, "ground_state": {"method": "r²SCAN", "program": "our DFT code", "energy_above_hull_meV_per_atom": 13, "magnetic_order": "none"}, "run_times": {"this_property": ["Our DFT code, r²SCAN single point with Bader charges (10 atoms, 384 k-points): 30 s on 4 vCPUs (AMD EPYC)."]}}